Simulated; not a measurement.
{"material": "amorphous Ta₀.₇La₀.₃O₁.₆N₀.₄ on 4H-SiC", "family": "amorphous insulators on GaN and silicon carbide", "design": {"channel": "4H-SiC", "host": "Ta", "guest": "La", "share": 0.3, "nitrogen": 0.2}, "what": "one periodic stack of amorphous Ta₀.₇La₀.₃O₁.₆N₀.₄ and 4H-SiC(0001), with two interfaces", "formula": "La9Ta21C120H24N14O57Si120", "method": "Quenched from the melt with the learned potential PET-MAD, and partly relaxed in r²SCAN with the channel's inner planes held. The barriers use this stack's line-up, HSE06 edges for the channel, and dielectric-dependent PBE0 edges for the vibrating glass. The channel is two mirrored halves, whose backs are capped with hydrogen and face each other across a gap.", "check_against_measurements": {"summary": "Barriers for holes were compared with 18 photoemission values from three groups, mostly of simple oxides on GaN. A change of insulator within one group's values was 0.63 eV off, against 1.03 eV for predicting no change, but among the metal oxides alone it was hardly better than predicting no change. Barriers for electrons failed the same check (1.6 eV off, no better than no change), and oxynitrides, the interface's own dipole and the other properties are unchecked.", "properties": {"barrier for holes": {"bar": "missed, with an error in a change of 0.63 eV, where 0.5 was allowed and predicting no change gives 1.03", "least_change_taken_as_resolved": "0.65 eV"}}, "failed": {"barrier for electrons": "an error in a change of 1.63 eV, against a bar of 0.50 and 1.60 for predicting no change"}}, "known_limit": "Against 12 measured cases on GaN and SiC, ten of this method's conduction edges were within about 0.8 eV, as often high as low. MgO's was about 3 eV too low, and that of an oxide of Al and Ti 1.5 eV too high. So a change in the barrier for electrons between insulators was no better than predicting none.", "caveats": ["By our own rule, a cell is partly crystallised if its cations' strongest Bragg peak is over half a perfect crystal's. Glassy ones have 0.15 to 0.4 of it, and some lie between.", "The hybrid's gaps of these glasses can miss those of real films by about 2 eV either way. Silica's is 9.9 eV against a measured 8.9 (Afanas'ev and Stesmans, 2000), and MgO's barriers on GaN are 2.3 eV for holes and 0.1 for electrons, against a measured 1.2 and 2.8 (Supardan and colleagues, 2019)."], "quench_ps": 13.8, "partly_crystallised": false, "strongest_bragg_peak_of_the_cations": 0.259, "barriers_ev": {"electrons": 0.342, "holes": 0.77}, "r2scan_gap_at_one_k_point_ev": 1.364, "largest_force_left_ev_angstrom": 0.077, "structure_from_learned_potential": {"lattice_angstrom": [[9.228, 5.328, 0.0], [-9.228, 5.328, 0.0], [0.0, 0.0, 45.573]], "sites_fractional": [["Si", 0.0041, 0.4969, 0.6015], ["Si", 0.1691, 0.8274, 0.6042], ["Si", 0.9998, 0.9997, 0.6002], ["Si", 0.1649, 0.3284, 0.6025], ["Si", 0.3318, 0.6642, 0.5965], ["Si", 0.335, 0.1645, 0.6028], ["Si", 0.5023, 0.498, 0.6012], ["Si", 0.663, 0.831, 0.5994], ["Si", 0.5004, 0.0022, 0.6008], ["Si", 0.6733, 0.3372, 0.604], ["Si", 0.8384, 0.6729, 0.6044], ["Si", 0.8319, 0.1655, 0.6022], ["C", 0.1658, 0.6639, 0.5864], ["C", 0.3321, 0.9975, 0.5881], ["C", 0.1683, 0.1652, 0.5876], ["C", 0.3333, 0.4961, 0.5877], ["C", 0.4993, 0.834, 0.5864], ["C", 0.5032, 0.3318, 0.5883], ["C", 0.6686, 0.666, 0.588], ["C", 0.8312, 0.998, 0.5872], ["C", 0.668, 0.1688, 0.588], ["C", 0.8374, 0.5042, 0.5892], ["C", 0.0032, 0.8336, 0.5885], ["C", 0.0003, 0.3298, 0.5874], ["Si", 0.1661, 0.6665, 0.5455], ["Si", 0.3325, 0.9998, 0.5467], ["Si", 0.1671, 0.1663, 0.5463], ["Si", 0.3327, 0.4988, 0.5459], ["Si", 0.4997, 0.8337, 0.5452], ["Si", 0.5009, 0.3326, 0.5467], ["Si", 0.6678, 0.6662, 0.5463], ["Si", 0.8331, 0.0, 0.5459], ["Si", 0.667, 0.1679, 0.5466], ["Si", 0.8338, 0.501, 0.5471], ["Si", 0.0007, 0.833, 0.5468], ["Si", 0.9998, 0.3324, 0.5463], ["C", 0.1667, 0.5, 0.5324], ["C", 0.3333, 0.8333, 0.5324], ["C", 0.1667, 1.0, 0.5324], ["C", 0.3333, 0.3333, 0.5324], ["C", 0.5, 0.6667, 0.5324], ["C", 0.5, 0.1667, 0.5324], ["C", 0.6667, 0.5, 0.5324], ["C", 0.8333, 0.8333, 0.5324], ["C", 0.6667, 1.0, 0.5324], ["C", 0.8333, 0.3333, 0.5324], ["C", 0.0, 0.6667, 0.5324], ["C", 0.0, 0.1667, 0.5324], ["Si", 0.1667, 0.5, 0.4908], ["Si", 0.3333, 0.8333, 0.4908], ["Si", 0.1667, 1.0, 0.4908], ["Si", 0.3333, 0.3333, 0.4908], ["Si", 0.5, 0.6667, 0.4908], ["Si", 0.5, 0.1667, 0.4908], ["Si", 0.6667, 0.5, 0.4908], ["Si", 0.8333, 0.8333, 0.4908], ["Si", 0.6667, 1.0, 0.4908], ["Si", 0.8333, 0.3333, 0.4908], ["Si", 0.0, 0.6667, 0.4908], ["Si", 0.0, 0.1667, 0.4908], ["C", 0.1667, 0.6667, 0.477], ["C", 0.3333, 0.0, 0.477], ["C", 0.1667, 0.1667, 0.477], ["C", 0.3333, 0.5, 0.477], ["C", 0.5, 0.8333, 0.477], ["C", 0.5, 0.3333, 0.477], ["C", 0.6667, 0.6667, 0.477], ["C", 0.8333, 0.0, 0.477], ["C", 0.6667, 0.1667, 0.477], ["C", 0.8333, 0.5, 0.477], ["C", 0.0, 0.8333, 0.477], ["C", 0.0, 0.3333, 0.477], ["Si", 0.1667, 0.6667, 0.4356], ["Si", 0.3333, 0.0, 0.4356], ["Si", 0.1667, 0.1667, 0.4356], ["Si", 0.3333, 0.5, 0.4356], ["Si", 0.5, 0.8333, 0.4356], ["Si", 0.5, 0.3333, 0.4356], ["Si", 0.6667, 0.6667, 0.4356], ["Si", 0.8333, 0.0, 0.4356], ["Si", 0.6667, 0.1667, 0.4356], ["Si", 0.8333, 0.5, 0.4356], ["Si", 0.0, 0.8333, 0.4356], ["Si", 0.0, 0.3333, 0.4356], ["C", 1.0, 0.5, 0.4219], ["C", 0.1667, 0.8333, 0.4219], ["C", 0.0, 0.0, 0.4219], ["C", 0.1667, 0.3333, 0.4219], ["C", 0.3333, 0.6667, 0.4219], ["C", 0.3333, 0.1667, 0.4219], ["C", 0.5, 0.5, 0.4219], ["C", 0.6667, 0.8333, 0.4219], ["C", 0.5, 1.0, 0.4219], ["C", 0.6667, 0.3333, 0.4219], ["C", 0.8333, 0.6667, 0.4219], ["C", 0.8333, 0.1667, 0.4219], ["Si", 1.0, 0.5, 0.3803], ["Si", 0.1667, 0.8333, 0.3803], ["Si", 0.0, 0.0, 0.3803], ["Si", 0.1667, 0.3333, 0.3803], ["Si", 0.3333, 0.6667, 0.3803], ["Si", 0.3333, 0.1667, 0.3803], ["Si", 0.5, 0.5, 0.3803], ["Si", 0.6667, 0.8333, 0.3803], ["Si", 0.5, 1.0, 0.3803], ["Si", 0.6667, 0.3333, 0.3803], ["Si", 0.8333, 0.6667, 0.3803], ["Si", 0.8333, 0.1667, 0.3803], ["C", 0.1667, 0.6667, 0.3665], ["C", 0.3333, 0.0, 0.3665], ["C", 0.1667, 0.1667, 0.3665], ["C", 0.3333, 0.5, 0.3665], ["C", 0.5, 0.8333, 0.3665], ["C", 0.5, 0.3333, 0.3665], ["C", 0.6667, 0.6667, 0.3665], ["C", 0.8333, 0.0, 0.3665], ["C", 0.6667, 0.1667, 0.3665], ["C", 0.8333, 0.5, 0.3665], ["C", 0.0, 0.8333, 0.3665], ["C", 0.0, 0.3333, 0.3665], ["H", 0.1667, 0.6667, 0.343], ["H", 0.3333, 0.0, 0.343], ["H", 0.1667, 0.1667, 0.343], ["H", 0.3333, 0.5, 0.343], ["H", 0.5, 0.8333, 0.343], ["H", 0.5, 0.3333, 0.343], ["H", 0.6667, 0.6667, 0.343], ["H", 0.8333, 0.0, 0.343], ["H", 0.6667, 0.1667, 0.343], ["H", 0.8333, 0.5, 0.343], ["H", 0.0, 0.8333, 0.343], ["H", 0.0, 0.3333, 0.343], ["Si", 0.0004, 0.5034, 0.9994], ["Si", 0.1649, 0.84, 0.9992], ["Si", 0.9976, 0.0035, 0.0002], ["Si", 0.1647, 0.3381, 0.9998], ["Si", 0.3359, 0.6768, 0.9988], ["Si", 0.3352, 0.1724, 0.0005], ["Si", 0.5009, 0.5059, 0.0081], ["Si", 0.6689, 0.8472, 0.9993], ["Si", 0.4978, 0.0027, 0.9991], ["Si", 0.6692, 0.3397, 0.9996], ["Si", 0.8376, 0.6712, 0.9995], ["Si", 0.837, 0.173, 0.0008], ["C", 0.167, 0.6721, 0.013], ["C", 0.3324, 0.0048, 0.0138], ["C", 0.1677, 0.172, 0.0131], ["C", 0.3334, 0.5054, 0.0133], ["C", 0.5013, 0.8384, 0.0141], ["C", 0.5026, 0.3387, 0.0146], ["C", 0.6692, 0.6745, 0.012], ["C", 0.8341, 0.0057, 0.015], ["C", 0.6667, 0.1715, 0.0128], ["C", 0.8339, 0.5042, 0.0138], ["C", 0.9992, 0.8371, 0.0142], ["C", 0.0017, 0.339, 0.0146], ["Si", 0.1667, 0.6681, 0.0546], ["Si", 0.3327, 0.0001, 0.055], ["Si", 0.1661, 0.167, 0.0549], ["Si", 0.3324, 0.5009, 0.0558], ["Si", 0.5003, 0.8349, 0.055], ["Si", 0.5005, 0.3333, 0.0563], ["Si", 0.6682, 0.6691, 0.0555], ["Si", 0.8332, 0.0011, 0.0555], ["Si", 0.6668, 0.1673, 0.0547], ["Si", 0.8341, 0.5007, 0.0551], ["Si", 0.0003, 0.8337, 0.0552], ["Si", 0.0, 0.334, 0.0554], ["C", 0.1667, 0.5, 0.0689], ["C", 0.3333, 0.8333, 0.0689], ["C", 0.1667, 1.0, 0.0689], ["C", 0.3333, 0.3333, 0.0689], ["C", 0.5, 0.6667, 0.0689], ["C", 0.5, 0.1667, 0.0689], ["C", 0.6667, 0.5, 0.0689], ["C", 0.8333, 0.8333, 0.0689], ["C", 0.6667, 1.0, 0.0689], ["C", 0.8333, 0.3333, 0.0689], ["C", 0.0, 0.6667, 0.0689], ["C", 0.0, 0.1667, 0.0689], ["Si", 0.1667, 0.5, 0.1105], ["Si", 0.3333, 0.8333, 0.1105], ["Si", 0.1667, 1.0, 0.1105], ["Si", 0.3333, 0.3333, 0.1105], ["Si", 0.5, 0.6667, 0.1105], ["Si", 0.5, 0.1667, 0.1105], ["Si", 0.6667, 0.5, 0.1105], ["Si", 0.8333, 0.8333, 0.1105], ["Si", 0.6667, 1.0, 0.1105], ["Si", 0.8333, 0.3333, 0.1105], ["Si", 0.0, 0.6667, 0.1105], ["Si", 0.0, 0.1667, 0.1105], ["C", 0.1667, 0.6667, 0.1243], ["C", 0.3333, 0.0, 0.1243], ["C", 0.1667, 0.1667, 0.1243], ["C", 0.3333, 0.5, 0.1243], ["C", 0.5, 0.8333, 0.1243], ["C", 0.5, 0.3333, 0.1243], ["C", 0.6667, 0.6667, 0.1243], ["C", 0.8333, 0.0, 0.1243], ["C", 0.6667, 0.1667, 0.1243], ["C", 0.8333, 0.5, 0.1243], ["C", 0.0, 0.8333, 0.1243], ["C", 0.0, 0.3333, 0.1243], ["Si", 0.1667, 0.6667, 0.1658], ["Si", 0.3333, 0.0, 0.1658], ["Si", 0.1667, 0.1667, 0.1658], ["Si", 0.3333, 0.5, 0.1658], ["Si", 0.5, 0.8333, 0.1658], ["Si", 0.5, 0.3333, 0.1658], ["Si", 0.6667, 0.6667, 0.1658], ["Si", 0.8333, 0.0, 0.1658], ["Si", 0.6667, 0.1667, 0.1658], ["Si", 0.8333, 0.5, 0.1658], ["Si", 0.0, 0.8333, 0.1658], ["Si", 0.0, 0.3333, 0.1658], ["C", 1.0, 0.5, 0.1794], ["C", 0.1667, 0.8333, 0.1794], ["C", 0.0, 0.0, 0.1794], ["C", 0.1667, 0.3333, 0.1794], ["C", 0.3333, 0.6667, 0.1794], ["C", 0.3333, 0.1667, 0.1794], ["C", 0.5, 0.5, 0.1794], ["C", 0.6667, 0.8333, 0.1794], ["C", 0.5, 1.0, 0.1794], ["C", 0.6667, 0.3333, 0.1794], ["C", 0.8333, 0.6667, 0.1794], ["C", 0.8333, 0.1667, 0.1794], ["Si", 1.0, 0.5, 0.221], ["Si", 0.1667, 0.8333, 0.221], ["Si", 0.0, 0.0, 0.221], ["Si", 0.1667, 0.3333, 0.221], ["Si", 0.3333, 0.6667, 0.221], ["Si", 0.3333, 0.1667, 0.221], ["Si", 0.5, 0.5, 0.221], ["Si", 0.6667, 0.8333, 0.221], ["Si", 0.5, 1.0, 0.221], ["Si", 0.6667, 0.3333, 0.221], ["Si", 0.8333, 0.6667, 0.221], ["Si", 0.8333, 0.1667, 0.221], ["C", 0.1667, 0.6667, 0.2348], ["C", 0.3333, 0.0, 0.2348], ["C", 0.1667, 0.1667, 0.2348], ["C", 0.3333, 0.5, 0.2348], ["C", 0.5, 0.8333, 0.2348], ["C", 0.5, 0.3333, 0.2348], ["C", 0.6667, 0.6667, 0.2348], ["C", 0.8333, 0.0, 0.2348], ["C", 0.6667, 0.1667, 0.2348], ["C", 0.8333, 0.5, 0.2348], ["C", 0.0, 0.8333, 0.2348], ["C", 0.0, 0.3333, 0.2348], ["H", 0.1667, 0.6667, 0.2583], ["H", 0.3333, 0.0, 0.2583], ["H", 0.1667, 0.1667, 0.2583], ["H", 0.3333, 0.5, 0.2583], ["H", 0.5, 0.8333, 0.2583], ["H", 0.5, 0.3333, 0.2583], ["H", 0.6667, 0.6667, 0.2583], ["H", 0.8333, 0.0, 0.2583], ["H", 0.6667, 0.1667, 0.2583], ["H", 0.8333, 0.5, 0.2583], ["H", 0.0, 0.8333, 0.2583], ["H", 0.0, 0.3333, 0.2583], ["Ta", 0.7998, 0.3232, 0.7484], ["N", 0.8411, 0.6959, 0.6431], ["O", 0.8885, 0.3818, 0.9119], ["Ta", 0.9691, 0.2541, 0.8469], ["O", 0.4651, 0.9187, 0.8754], ["O", 0.6077, 0.3069, 0.7631], ["Ta", 0.0606, 0.3929, 0.9331], ["Ta", 0.3426, 0.7316, 0.7799], ["O", 0.1502, 0.342, 0.8701], ["Ta", 0.2343, 0.8027, 0.7243], ["O", 0.6625, 0.355, 0.9637], ["O", 0.4966, 0.526, 0.8667], ["O", 0.1632, 0.3591, 0.9646], ["O", 0.0054, 0.7342, 0.8107], ["O", 0.8558, 0.528, 0.7635], ["O", 0.377, 0.0217, 0.7458], ["O", 0.162, 0.714, 0.863], ["O", 0.2035, 0.5446, 0.9123], ["O", 0.3565, 0.5266, 0.6809], ["O", 0.4302, 0.7617, 0.7433], ["Ta", 0.9976, 0.863, 0.9353], ["O", 0.5948, 0.2686, 0.8651], ["O", 0.2048, 0.2455, 0.6942], ["O", 0.3383, 0.6841, 0.9639], ["O", 0.794, 0.7294, 0.7679], ["La", 0.1492, 0.9624, 0.67], ["Ta", 0.9905, 0.1791, 0.6617], ["Ta", 0.5098, 0.0862, 0.7758], ["O", 0.0087, 0.0779, 0.8594], ["Ta", 0.6063, 0.1024, 0.8815], ["O", 0.2919, 0.1719, 0.8601], ["Ta", 0.4813, 0.2794, 0.9309], ["O", 0.4815, 0.9918, 0.9644], ["O", 0.9875, 0.0019, 0.6365], ["La", 0.1744, 0.0717, 0.8161], ["N", 0.0553, 0.7964, 0.7224], ["La", 0.3589, 0.2666, 0.738], ["N", 0.7006, 0.1225, 0.7584], ["La", 0.3348, 0.8378, 0.9298], ["O", 0.3392, 0.3027, 0.9131], ["O", 0.4136, 0.1308, 0.804], ["La", 0.3896, 0.7727, 0.6623], ["O", 0.4785, 0.3132, 0.6924], ["La", 0.3045, 0.5828, 0.8619], ["N", 0.1733, 0.8086, 0.6409], ["Ta", 0.1652, 0.1662, 0.8867], ["Ta", 0.153, 0.3781, 0.7823], ["O", 0.1419, 0.0006, 0.91], ["N", 0.9843, 0.4883, 0.9621], ["O", 0.3349, 0.9342, 0.6924], ["N", 0.3409, 0.1745, 0.6406], ["La", 0.9211, 0.5452, 0.672], ["Ta", 0.8447, 0.5049, 0.934], ["O", 0.4829, 0.1236, 0.9139], ["Ta", 0.996, 0.767, 0.7651], ["O", 0.8232, 0.583, 0.8649], ["O", 0.1541, 0.8494, 0.9633], ["La", 0.5855, 0.1581, 0.6751], ["Ta", 0.9918, 0.6174, 0.8433], ["O", 0.8448, 0.6684, 0.9636], ["N", 0.9906, 0.4382, 0.8385], ["O", 0.0759, 0.9614, 0.7716], ["O", 0.4708, 0.908, 0.7982], ["O", 0.2505, 0.2723, 0.7842], ["O", 0.5137, 0.4962, 0.7543], ["O", 0.6829, 0.8745, 0.964], ["O", 0.684, 0.72, 0.6949], ["N", 0.8387, 0.162, 0.6396], ["O", 0.0191, 0.4943, 0.6366], ["N", 0.9813, 0.9911, 0.9634], ["O", 0.5967, 0.9453, 0.6919], ["O", 0.3637, 0.1989, 0.9655], ["O", 0.2375, 0.4246, 0.7421], ["N", 0.2742, 0.5544, 0.8032], ["O", 0.99, 0.3704, 0.7616], ["O", 0.5022, 0.9948, 0.6362], ["Ta", 0.1898, 0.4508, 0.7036], ["O", 0.005, 0.1944, 0.9178], ["N", 0.1787, 0.6245, 0.7021], ["Ta", 0.6202, 0.4579, 0.856], ["O", 0.4956, 0.4935, 0.6369], ["O", 0.997, 0.3166, 0.6914], ["O", 0.9058, 0.9894, 0.6867], ["La", 0.6877, 0.898, 0.7283], ["Ta", 0.8252, 0.02, 0.9366], ["O", 0.6905, 0.3459, 0.6397], ["O", 0.0174, 0.2202, 0.8092], ["N", 0.1818, 0.7436, 0.7678], ["Ta", 0.7787, 0.8163, 0.6623], ["O", 0.8457, 0.8743, 0.9154], ["O", 0.7705, 0.1438, 0.8568], ["O", 0.6421, 0.8205, 0.6358], ["N", 0.1664, 0.3115, 0.64], ["O", 0.7776, 0.3454, 0.709], ["Ta", 0.6705, 0.5223, 0.7754], ["O", 0.6515, 0.4464, 0.9156], ["Ta", 0.3644, 0.3386, 0.6628], ["O", 0.6953, 0.0531, 0.9132], ["O", 0.8514, 0.1729, 0.9653], ["O", 0.9777, 0.6828, 0.9172], ["N", 0.6304, 0.4855, 0.8154]]}, "structure_after_r2scan": {"lattice_angstrom": [[9.228, 5.328, 0.0], [-9.228, 5.328, 0.0], [0.0, 0.0, 45.573]], "sites_fractional": [["Si", 0.0021, 0.4948, 0.6016], ["Si", 0.1704, 0.8286, 0.6037], ["Si", 0.0, 0.9981, 0.6002], ["Si", 0.1628, 0.3253, 0.6025], ["Si", 0.3306, 0.6614, 0.5914], ["Si", 0.334, 0.1631, 0.6024], ["Si", 0.5032, 0.4957, 0.6012], ["Si", 0.6636, 0.8278, 0.5997], ["Si", 0.4998, 0.0011, 0.6008], ["Si", 0.6721, 0.3343, 0.6038], ["Si", 0.839, 0.6712, 0.6046], ["Si", 0.8315, 0.1633, 0.6023], ["C", 0.165, 0.6623, 0.5864], ["C", 0.333, 0.9972, 0.5877], ["C", 0.1675, 0.1639, 0.5872], ["C", 0.3332, 0.4948, 0.5881], ["C", 0.4987, 0.8313, 0.5868], ["C", 0.5027, 0.3305, 0.5881], ["C", 0.6684, 0.6636, 0.588], ["C", 0.8304, 0.9958, 0.5873], ["C", 0.6676, 0.1665, 0.588], ["C", 0.8367, 0.5023, 0.5893], ["C", 0.0034, 0.8323, 0.5884], ["C", 0.9995, 0.3289, 0.5875], ["Si", 0.1652, 0.6662, 0.5451], ["Si", 0.3328, 0.0002, 0.5466], ["Si", 0.1665, 0.1657, 0.5463], ["Si", 0.3326, 0.4978, 0.5453], ["Si", 0.5003, 0.834, 0.5448], ["Si", 0.5012, 0.3324, 0.5468], ["Si", 0.6683, 0.6658, 0.5465], ["Si", 0.8331, 0.9995, 0.5462], ["Si", 0.6669, 0.1677, 0.5467], ["Si", 0.8334, 0.5004, 0.5473], ["Si", 0.0008, 0.8331, 0.5469], ["Si", 0.9992, 0.3317, 0.5465], ["C", 0.1667, 0.5, 0.5324], ["C", 0.3333, 0.8333, 0.5324], ["C", 0.1667, 1.0, 0.5324], ["C", 0.3333, 0.3333, 0.5324], ["C", 0.5, 0.6667, 0.5324], ["C", 0.5, 0.1667, 0.5324], ["C", 0.6667, 0.5, 0.5324], ["C", 0.8333, 0.8333, 0.5324], ["C", 0.6667, 1.0, 0.5324], ["C", 0.8333, 0.3333, 0.5324], ["C", 0.0, 0.6667, 0.5324], ["C", 0.0, 0.1667, 0.5324], ["Si", 0.1667, 0.5, 0.4908], ["Si", 0.3333, 0.8333, 0.4908], ["Si", 0.1667, 1.0, 0.4908], ["Si", 0.3333, 0.3333, 0.4908], ["Si", 0.5, 0.6667, 0.4908], ["Si", 0.5, 0.1667, 0.4908], ["Si", 0.6667, 0.5, 0.4908], ["Si", 0.8333, 0.8333, 0.4908], ["Si", 0.6667, 1.0, 0.4908], ["Si", 0.8333, 0.3333, 0.4908], ["Si", 0.0, 0.6667, 0.4908], ["Si", 0.0, 0.1667, 0.4908], ["C", 0.1667, 0.6667, 0.477], ["C", 0.3333, 0.0, 0.477], ["C", 0.1667, 0.1667, 0.477], ["C", 0.3333, 0.5, 0.477], ["C", 0.5, 0.8333, 0.477], ["C", 0.5, 0.3333, 0.477], ["C", 0.6667, 0.6667, 0.477], ["C", 0.8333, 0.0, 0.477], ["C", 0.6667, 0.1667, 0.477], ["C", 0.8333, 0.5, 0.477], ["C", 0.0, 0.8333, 0.477], ["C", 0.0, 0.3333, 0.477], ["Si", 0.1667, 0.6667, 0.4356], ["Si", 0.3333, 0.0, 0.4356], ["Si", 0.1667, 0.1667, 0.4356], ["Si", 0.3333, 0.5, 0.4356], ["Si", 0.5, 0.8333, 0.4356], ["Si", 0.5, 0.3333, 0.4356], ["Si", 0.6667, 0.6667, 0.4356], ["Si", 0.8333, 0.0, 0.4356], ["Si", 0.6667, 0.1667, 0.4356], ["Si", 0.8333, 0.5, 0.4356], ["Si", 0.0, 0.8333, 0.4356], ["Si", 0.0, 0.3333, 0.4356], ["C", 1.0, 0.5, 0.4219], ["C", 0.1667, 0.8333, 0.4219], ["C", 0.0, 0.0, 0.4219], ["C", 0.1667, 0.3333, 0.4219], ["C", 0.3333, 0.6667, 0.4219], ["C", 0.3333, 0.1667, 0.4219], ["C", 0.5, 0.5, 0.4219], ["C", 0.6667, 0.8333, 0.4219], ["C", 0.5, 1.0, 0.4219], ["C", 0.6667, 0.3333, 0.4219], ["C", 0.8333, 0.6667, 0.4219], ["C", 0.8333, 0.1667, 0.4219], ["Si", 1.0, 0.5, 0.3803], ["Si", 0.1667, 0.8333, 0.3803], ["Si", 0.0, 0.0, 0.3803], ["Si", 0.1667, 0.3333, 0.3803], ["Si", 0.3333, 0.6667, 0.3803], ["Si", 0.3333, 0.1667, 0.3803], ["Si", 0.5, 0.5, 0.3803], ["Si", 0.6667, 0.8333, 0.3803], ["Si", 0.5, 1.0, 0.3803], ["Si", 0.6667, 0.3333, 0.3803], ["Si", 0.8333, 0.6667, 0.3803], ["Si", 0.8333, 0.1667, 0.3803], ["C", 0.1667, 0.6667, 0.3665], ["C", 0.3333, 0.0, 0.3665], ["C", 0.1667, 0.1667, 0.3665], ["C", 0.3333, 0.5, 0.3665], ["C", 0.5, 0.8333, 0.3665], ["C", 0.5, 0.3333, 0.3665], ["C", 0.6667, 0.6667, 0.3665], ["C", 0.8333, 0.0, 0.3665], ["C", 0.6667, 0.1667, 0.3665], ["C", 0.8333, 0.5, 0.3665], ["C", 0.0, 0.8333, 0.3665], ["C", 0.0, 0.3333, 0.3665], ["H", 0.1667, 0.6667, 0.343], ["H", 0.3333, 0.0, 0.343], ["H", 0.1667, 0.1667, 0.343], ["H", 0.3333, 0.5, 0.343], ["H", 0.5, 0.8333, 0.343], ["H", 0.5, 0.3333, 0.343], ["H", 0.6667, 0.6667, 0.343], ["H", 0.8333, 0.0, 0.343], ["H", 0.6667, 0.1667, 0.343], ["H", 0.8333, 0.5, 0.343], ["H", 0.0, 0.8333, 0.343], ["H", 0.0, 0.3333, 0.343], ["Si", 0.9983, 0.4997, 0.9992], ["Si", 0.1635, 0.8367, 0.9992], ["Si", 0.9963, 0.0002, 0.9999], ["Si", 0.1637, 0.3352, 1.0], ["Si", 0.3344, 0.6732, 0.9987], ["Si", 0.3334, 0.169, 0.0005], ["Si", 0.4991, 0.5028, 0.0075], ["Si", 0.6665, 0.8432, 0.9995], ["Si", 0.4959, 0.9994, 0.9989], ["Si", 0.6673, 0.3367, 0.9995], ["Si", 0.8356, 0.6678, 0.9993], ["Si", 0.8359, 0.1699, 0.0004], ["C", 0.1654, 0.6692, 0.0128], ["C", 0.3311, 0.0019, 0.0137], ["C", 0.1662, 0.169, 0.013], ["C", 0.3321, 0.5028, 0.0134], ["C", 0.4997, 0.8357, 0.014], ["C", 0.5008, 0.3361, 0.0144], ["C", 0.6678, 0.6716, 0.012], ["C", 0.8329, 0.003, 0.0148], ["C", 0.6657, 0.1689, 0.0125], ["C", 0.8323, 0.5014, 0.0137], ["C", 0.9979, 0.8341, 0.014], ["C", 0.0002, 0.336, 0.0145], ["Si", 0.1664, 0.6675, 0.0544], ["Si", 0.3322, 0.9994, 0.0549], ["Si", 0.1657, 0.1662, 0.0548], ["Si", 0.3324, 0.5005, 0.0558], ["Si", 0.4999, 0.8343, 0.0549], ["Si", 0.5002, 0.3331, 0.0562], ["Si", 0.6676, 0.6682, 0.0555], ["Si", 0.833, 0.0008, 0.0553], ["Si", 0.6667, 0.1669, 0.0545], ["Si", 0.8339, 0.5002, 0.055], ["Si", 0.0, 0.8331, 0.055], ["Si", 0.9997, 0.3334, 0.0553], ["C", 0.1667, 0.5, 0.0689], ["C", 0.3333, 0.8333, 0.0689], ["C", 0.1667, 1.0, 0.0689], ["C", 0.3333, 0.3333, 0.0689], ["C", 0.5, 0.6667, 0.0689], ["C", 0.5, 0.1667, 0.0689], ["C", 0.6667, 0.5, 0.0689], ["C", 0.8333, 0.8333, 0.0689], ["C", 0.6667, 1.0, 0.0689], ["C", 0.8333, 0.3333, 0.0689], ["C", 0.0, 0.6667, 0.0689], ["C", 0.0, 0.1667, 0.0689], ["Si", 0.1667, 0.5, 0.1105], ["Si", 0.3333, 0.8333, 0.1105], ["Si", 0.1667, 1.0, 0.1105], ["Si", 0.3333, 0.3333, 0.1105], ["Si", 0.5, 0.6667, 0.1105], ["Si", 0.5, 0.1667, 0.1105], ["Si", 0.6667, 0.5, 0.1105], ["Si", 0.8333, 0.8333, 0.1105], ["Si", 0.6667, 1.0, 0.1105], ["Si", 0.8333, 0.3333, 0.1105], ["Si", 0.0, 0.6667, 0.1105], ["Si", 0.0, 0.1667, 0.1105], ["C", 0.1667, 0.6667, 0.1243], ["C", 0.3333, 0.0, 0.1243], ["C", 0.1667, 0.1667, 0.1243], ["C", 0.3333, 0.5, 0.1243], ["C", 0.5, 0.8333, 0.1243], ["C", 0.5, 0.3333, 0.1243], ["C", 0.6667, 0.6667, 0.1243], ["C", 0.8333, 0.0, 0.1243], ["C", 0.6667, 0.1667, 0.1243], ["C", 0.8333, 0.5, 0.1243], ["C", 0.0, 0.8333, 0.1243], ["C", 0.0, 0.3333, 0.1243], ["Si", 0.1667, 0.6667, 0.1658], ["Si", 0.3333, 0.0, 0.1658], ["Si", 0.1667, 0.1667, 0.1658], ["Si", 0.3333, 0.5, 0.1658], ["Si", 0.5, 0.8333, 0.1658], ["Si", 0.5, 0.3333, 0.1658], ["Si", 0.6667, 0.6667, 0.1658], ["Si", 0.8333, 0.0, 0.1658], ["Si", 0.6667, 0.1667, 0.1658], ["Si", 0.8333, 0.5, 0.1658], ["Si", 0.0, 0.8333, 0.1658], ["Si", 0.0, 0.3333, 0.1658], ["C", 1.0, 0.5, 0.1794], ["C", 0.1667, 0.8333, 0.1794], ["C", 0.0, 0.0, 0.1794], ["C", 0.1667, 0.3333, 0.1794], ["C", 0.3333, 0.6667, 0.1794], ["C", 0.3333, 0.1667, 0.1794], ["C", 0.5, 0.5, 0.1794], ["C", 0.6667, 0.8333, 0.1794], ["C", 0.5, 1.0, 0.1794], ["C", 0.6667, 0.3333, 0.1794], ["C", 0.8333, 0.6667, 0.1794], ["C", 0.8333, 0.1667, 0.1794], ["Si", 1.0, 0.5, 0.221], ["Si", 0.1667, 0.8333, 0.221], ["Si", 0.0, 0.0, 0.221], ["Si", 0.1667, 0.3333, 0.221], ["Si", 0.3333, 0.6667, 0.221], ["Si", 0.3333, 0.1667, 0.221], ["Si", 0.5, 0.5, 0.221], ["Si", 0.6667, 0.8333, 0.221], ["Si", 0.5, 1.0, 0.221], ["Si", 0.6667, 0.3333, 0.221], ["Si", 0.8333, 0.6667, 0.221], ["Si", 0.8333, 0.1667, 0.221], ["C", 0.1667, 0.6667, 0.2348], ["C", 0.3333, 0.0, 0.2348], ["C", 0.1667, 0.1667, 0.2348], ["C", 0.3333, 0.5, 0.2348], ["C", 0.5, 0.8333, 0.2348], ["C", 0.5, 0.3333, 0.2348], ["C", 0.6667, 0.6667, 0.2348], ["C", 0.8333, 0.0, 0.2348], ["C", 0.6667, 0.1667, 0.2348], ["C", 0.8333, 0.5, 0.2348], ["C", 0.0, 0.8333, 0.2348], ["C", 0.0, 0.3333, 0.2348], ["H", 0.1667, 0.6667, 0.2583], ["H", 0.3333, 0.0, 0.2583], ["H", 0.1667, 0.1667, 0.2583], ["H", 0.3333, 0.5, 0.2583], ["H", 0.5, 0.8333, 0.2583], ["H", 0.5, 0.3333, 0.2583], ["H", 0.6667, 0.6667, 0.2583], ["H", 0.8333, 0.0, 0.2583], ["H", 0.6667, 0.1667, 0.2583], ["H", 0.8333, 0.5, 0.2583], ["H", 0.0, 0.8333, 0.2583], ["H", 0.0, 0.3333, 0.2583], ["Ta", 0.7921, 0.3047, 0.7483], ["N", 0.8428, 0.6945, 0.6431], ["O", 0.8821, 0.3711, 0.9119], ["Ta", 0.9615, 0.2343, 0.847], ["O", 0.4581, 0.8999, 0.876], ["O", 0.6029, 0.2886, 0.7643], ["Ta", 0.0531, 0.379, 0.9337], ["Ta", 0.3344, 0.7133, 0.7799], ["O", 0.1465, 0.3262, 0.8688], ["Ta", 0.2296, 0.79, 0.7243], ["O", 0.6593, 0.351, 0.9633], ["O", 0.4941, 0.5104, 0.866], ["O", 0.1623, 0.3525, 0.9646], ["O", 0.9964, 0.7143, 0.8097], ["O", 0.8491, 0.5104, 0.7625], ["O", 0.3693, 0.0088, 0.7455], ["O", 0.1574, 0.6916, 0.8606], ["O", 0.1948, 0.5274, 0.9122], ["O", 0.3551, 0.5181, 0.6808], ["O", 0.422, 0.7455, 0.7431], ["Ta", 0.9921, 0.852, 0.9355], ["O", 0.5921, 0.2501, 0.864], ["O", 0.2055, 0.2368, 0.6941], ["O", 0.3365, 0.6774, 0.9637], ["O", 0.7866, 0.7103, 0.7674], ["La", 0.1474, 0.9527, 0.6703], ["Ta", 0.99, 0.1737, 0.6615], ["Ta", 0.4986, 0.0677, 0.7763], ["O", 0.005, 0.0608, 0.8596], ["Ta", 0.6005, 0.0846, 0.8815], ["O", 0.2875, 0.1568, 0.8595], ["Ta", 0.4786, 0.2681, 0.9311], ["O", 0.479, 0.9875, 0.9641], ["O", 0.9895, 0.0003, 0.6364], ["La", 0.1591, 0.0506, 0.8162], ["N", 0.0472, 0.7774, 0.7209], ["La", 0.3525, 0.2502, 0.7389], ["N", 0.6872, 0.1016, 0.7568], ["La", 0.3308, 0.8296, 0.9304], ["O", 0.3364, 0.2898, 0.9126], ["O", 0.3975, 0.1126, 0.803], ["La", 0.388, 0.766, 0.6629], ["O", 0.4786, 0.303, 0.6923], ["La", 0.3045, 0.5696, 0.8625], ["N", 0.1794, 0.8096, 0.6401], ["Ta", 0.1635, 0.1529, 0.8866], ["Ta", 0.1435, 0.3591, 0.7828], ["O", 0.1381, 0.9856, 0.9097], ["N", 0.9791, 0.4801, 0.9618], ["O", 0.3361, 0.9237, 0.6925], ["N", 0.3372, 0.1694, 0.6402], ["La", 0.9195, 0.5385, 0.6736], ["Ta", 0.84, 0.4948, 0.9338], ["O", 0.478, 0.1127, 0.9134], ["Ta", 0.9889, 0.749, 0.7646], ["O", 0.8224, 0.57, 0.865], ["O", 0.1517, 0.8423, 0.963], ["La", 0.5856, 0.15, 0.675], ["Ta", 0.9839, 0.5966, 0.8421], ["O", 0.8418, 0.6633, 0.9632], ["N", 0.9733, 0.4127, 0.8365], ["O", 0.0667, 0.9426, 0.7707], ["O", 0.4612, 0.8905, 0.798], ["O", 0.237, 0.2496, 0.7833], ["O", 0.5081, 0.4759, 0.7553], ["O", 0.6788, 0.8671, 0.9639], ["O", 0.6853, 0.7058, 0.6952], ["N", 0.8383, 0.1575, 0.6397], ["O", 0.0193, 0.4972, 0.6367], ["N", 0.9797, 0.9849, 0.963], ["O", 0.5951, 0.9251, 0.6909], ["O", 0.3598, 0.1904, 0.9653], ["O", 0.2335, 0.4154, 0.7429], ["N", 0.2684, 0.5366, 0.8031], ["O", 0.9802, 0.3466, 0.7612], ["O", 0.5026, 0.9893, 0.636], ["Ta", 0.1898, 0.4424, 0.7042], ["O", 0.9999, 0.1839, 0.9172], ["N", 0.1778, 0.6156, 0.7012], ["Ta", 0.6192, 0.4415, 0.8572], ["O", 0.4932, 0.4868, 0.6369], ["O", 0.9986, 0.3097, 0.6917], ["O", 0.9044, 0.9827, 0.6868], ["La", 0.6801, 0.8783, 0.7297], ["Ta", 0.8218, 0.0102, 0.937], ["O", 0.6872, 0.3385, 0.6395], ["O", 0.0079, 0.1975, 0.8093], ["N", 0.1743, 0.7267, 0.7671], ["Ta", 0.7764, 0.8097, 0.6631], ["O", 0.8421, 0.8657, 0.9153], ["O", 0.7622, 0.1193, 0.8568], ["O", 0.6404, 0.8132, 0.6359], ["N", 0.1642, 0.308, 0.6399], ["O", 0.774, 0.3305, 0.7086], ["Ta", 0.6663, 0.5032, 0.7762], ["O", 0.6467, 0.4334, 0.914], ["Ta", 0.3653, 0.3314, 0.6633], ["O", 0.6902, 0.0403, 0.9136], ["O", 0.8531, 0.1698, 0.9647], ["O", 0.9739, 0.6727, 0.917], ["N", 0.6332, 0.4675, 0.8165]]}, "definitions": "The barrier for holes is the channel's valence edge less the insulator's, and that for electrons is the insulator's conduction edge less the channel's. By our own rule, the glass's valence edge passes over one filled level for every 20 anions, which in oxides usually puts it 0.2 to 0.7 eV under the highest, and with nitrogen can put it further. Its conduction edge passes over up to as many empty levels that are spread over fewer than ten atoms.", "run_times": ["r²SCAN and HSE06 on the channel's crystal (8 atoms): 8 s on 16 vCPUs (Intel Xeon).", "melt, quench and vibrations of the glass with PET-MAD, 6 runs (99 atoms): 1,516 to 1,708 s each on 4 vCPUs (AMD EPYC).", "r²SCAN relaxation of the glass in the DFT code, 6 runs (99 atoms): 224 to 492 s each on 16 vCPUs (AMD EPYC, Intel Xeon).", "levels of the glass in the DFT code, once with HSE06 and twice with dielectric-dependent PBE0, 6 runs (99 atoms): 242 to 679 s each on 16 vCPUs (AMD EPYC, Intel Xeon).", "melt and quench of the insulator on the channel with PET-MAD, 10 runs (269 atoms): 747 to 1,552 s each on 16 vCPUs (AMD EPYC, Intel Xeon).", "r²SCAN relaxation of the stack in the DFT code, 10 runs (365 atoms): 240 to 671 s each on 16 vCPUs (AMD EPYC, Intel Xeon)."]}